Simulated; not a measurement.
{"formula": "Tl2US3", "space_group": "P2_1/m", "property": "orbital make-up of the electronic states", "method": {"name": "r²SCAN+rVV10, with Löwdin's projections of the states", "program": "our DFT code", "known_error": "In our tests on 61 crystals, our DFT code and VASP agreed within 0.05 eV on a centre and 1 point on a share nine times in ten, but another choice of orbitals often changes a share by 10 to 60% of itself, and typically moves a centre by 0.1 eV, or by 0.3 for an early metal's d and 0.7 for a metal's p."}, "notes": ["Our DFT code projects the states on free atoms' orbitals, made orthogonal by Löwdin's method, and our own script averages over energy, so counts and shares are approximate.", "A shell's centre is the mean energy of the middle 80% of its filled states, over all its element's atoms, and its marks are the means around their 10% and 90% points. Its count includes its share of the bonds, so a formally empty shell has one too.", "Energies are from the valence-band top, and states are counted down to −12 eV, or −17 for Tl 6s, Tl 6p, U 6d and S 3p. A shell may have gaps between its marks, so its centre is a mean and needn't be a level. Weight in a distant band can pull a mark far out, and the centre too.", "In reality the 5f states of U are much changed by spin–orbit coupling and by correlation, which are left out, so their figures are only a rough guide.", "The shares of the highest filled and the lowest empty state are means over any states that are degenerate with them. Those within 0.3 eV can differ, since a flatter band nearby can outweigh that state.", "The rest of the states lies in shells that aren't named, such as most elements' outer s, or in no orbital, as between the atoms. Most metals' empty p shells aren't projected on, so their neighbours' counts and shares take in part of that weight.", "The d shell of U is wide enough to take in part of the neighbours' states, so its weight in the filled states can be too high.", "These states are calculated without spin–orbit coupling, which would split Tl 6p.", "The remaining notes are on the crystal's structure and ground state.", "A partly filled 5f shell has several states in r²SCAN, and a calculation can end in one that is up to 0.1 eV per atom above the lowest, with another gap and another ranking of the magnetic orders.", "The ground state's moments on uranium are the spins alone, without the orbital moments that spin–orbit coupling brings. The real moments on uranium, and their order, may be quite different, or they may vanish.", "r²SCAN puts the filled 5f levels of uranium too high and the empty ones too low, so the real gap may be much wider than r²SCAN's.", "The ground state's two gaps alone don't show whether spin–orbit coupling has inverted the bands.", "With spin–orbit coupling a gap in r²SCAN+rVV10 is usually too narrow, unless the bands are inverted, so it needn't be nearer the real one than the gap without.", "r²SCAN+rVV10 can choose the wrong magnetic order, or give one to a crystal that really has none."], "structure": {"cell": {"a": 7.893, "b": 4.107, "c": 10.344, "beta": 94.41}, "sites": [["Tl", "2e", 0.0616, 0.25, 0.1637], ["Tl", "2e", 0.759, 0.25, 0.5045], ["U", "2e", 0.4203, 0.25, 0.8318], ["S", "2e", 0.1319, 0.25, 0.6912], ["S", "2e", 0.4538, 0.25, 0.3006], ["S", "2e", 0.6926, 0.25, 0.0146]], "relaxed_in": "r²SCAN+rVV10", "starting_structure": "a calculated one, made by putting other elements into a structure from the Materials Project or the Crystallography Open Database and relaxing it with the learned potential PET-OMat"}, "values": {"filled_shells": {"Tl 6s": {"electrons_per_atom": 1.9, "centre_eV": -4.76, "lower_mark_eV": -6.4, "upper_mark_eV": -1.5}, "Tl 6p": {"electrons_per_atom": 0.9, "centre_eV": null, "lower_mark_eV": null, "upper_mark_eV": -1.8}, "U 6d": {"electrons_per_atom": 2.3, "centre_eV": null, "lower_mark_eV": null, "upper_mark_eV": -1.9}, "U 5f": {"electrons_per_atom": 2.8, "centre_eV": -0.93, "lower_mark_eV": -2.8, "upper_mark_eV": -0.2}, "S 3p": {"electrons_per_atom": 4.5, "centre_eV": -2.89, "lower_mark_eV": -4.8, "upper_mark_eV": -1.7}}, "shares_within_0.3_eV_of_the_valence_band_top_percent": {"U 5f": 84, "S 3p": 9, "U 6d": 4, "Tl 6p": 1, "the rest": 1}, "shares_within_0.3_eV_of_the_conduction_band_bottom_percent": {"U 5f": 82, "S 3p": 7, "U 6d": 5, "Tl 6p": 4, "the rest": 2}, "shares_of_the_highest_filled_state_percent": {"U 5f": 84, "S 3p": 13, "U 6d": 2, "the rest": 1}, "shares_of_the_lowest_empty_state_percent": {"U 5f": 81, "S 3p": 6, "U 6d": 6, "Tl 6p": 4, "the rest": 3}}, "ground_state": {"method": "r²SCAN+rVV10", "program": "our DFT code", "energy_above_hull_meV_per_atom": 15, "magnetic_order": "antiferromagnetic"}, "notes_on_the_results": {"notes": ["Part of Tl 6p lies far down, among the s bands, which pull its lower mark down to −12.6 eV, and can pull its centre too, which comes out at −4.64 eV, so neither is given as a value.", "Part of U 6d lies far down, among the s bands, which pull its lower mark down to −12.9 eV, and can pull its centre too, which comes out at −4.94 eV, so neither is given as a value."]}, "run_times": {"this_property": ["Our DFT code, r²SCAN+rVV10 single point with density of states (24 atoms, 63 k-points, 350-point k-mesh for the density of states, spin-polarised): 4.0 min on 16 vCPUs (AMD EPYC)."]}}